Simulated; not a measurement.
{"formula": "LaZnSn", "space_group": "P6_3/mmc", "property": "vacancy", "of": {"defect": "Sn vacancy", "ends_as": "Zn on Sn's site, 4.8 Å from a vacancy of Zn", "charge": 0}, "method": {"name": "r²SCAN supercell, relaxed in a fixed cell", "program": "dft", "known_error": "In 25 pure metals the vacancy's energy was 0.3 eV from the measured one on average and up to 1.1 eV off; no alloy or metallic compound was checked, and of magnetic compounds only two oxides, whose O vacancies were 0.3 and 0.9 eV too high."}, "notes": ["It is in a supercell of 84 atoms that repeats every 12.1 Å.", "Its cell was run without spin, so no moment was looked for.", "In the compound the chemical potential of Sn is at most its element's, and wherever it is lower, the vacancy costs less by as much.", "The values leave out spin–orbit coupling."], "structure": {"cell": {"a": 4.581, "c": 17.359}, "sites": [["La", "2a", 0, 0, 0], ["La", "2b", 0, 0, 0.25], ["Zn", "4f", "1/3", "2/3", 0.1557], ["Sn", "4f", "1/3", "2/3", 0.617]], "relaxed_in": "r²SCAN", "starting_structure": "a calculated one from the Materials Project"}, "values": {"formation_energy_with_its_atom_put_in_its_element_eV": 2.46, "the_same_with_no_atom_moved_eV": 3.35, "element_as": "grey Sn (space group Fd-3m)", "change_of_net_moment_muB": null}, "ground_state": {"method": "r²SCAN", "program": "dft", "energy_above_hull_meV_per_atom": 0, "magnetic_order": "none"}, "notes_on_the_results": {"notes": ["Relaxing moves the nearest atoms: 3 Zn by 0.17 Å inwards on average. One Zn atom moves into the empty site and leaves its own, so the defect is an antisite, 4.8 Å from a vacancy of Zn. The distances that shorten by 0.4 Å or more, to under 3.6 Å, are 1 La–Zn from 7.98 to 3.29 Å, 2 La–Zn from 6.54 to 3.34 Å, 1 Zn–Zn from 3.28 to 2.48 Å, 1 La–Zn from 5.54 to 3.44 Å and 2 Zn–Zn from 5.63 to 2.57 Å.", "The final run's finer k-points raised the vacancy's energy by 0.12 eV, which is included. A learned potential (PET-OMat) gave DFT its first guess, and found no other low minimum by pushing the atoms around this vacancy. The potential also relaxed nearby atoms of other elements into the empty site. Only its lowest result was a further starting structure for DFT, with one Zn moved in from 4.8 Å away, though the nearest Zn lies at 2.7 Å. That led to the lowest form. A form with the site still empty could persist behind a barrier, which wasn't calculated. Such a search can miss a still lower form. Also relaxed: the same site from its first guess, 0.79 eV higher (its largest move is Zn's 0.21 Å)."]}, "run_times": {"this_property": ["The learned potential PET-OMat, relaxations of a supercell with a vacancy (83 atoms, 1 defect position): 44 s on 16 vCPUs (Intel Xeon).", "r²SCAN relaxation in a fixed cell (83 atoms, 18 k-points, 5 steps): 2.5 min on 16 vCPUs (AMD EPYC).", "r²SCAN single point, 3 runs: from 15 s (12 atoms, 700 k-points) to 5.1 min (83 atoms, 100 k-points) on 16 vCPUs (AMD EPYC), summing to 6.8 min.", "r²SCAN single point (12 atoms, 126 k-points): 16 s on 4 vCPUs (AMD EPYC).", "r²SCAN relaxation in a fixed cell, 2 runs (18 k-points): 5.3 min (83 atoms, 6 steps) and 19 min (84 atoms, 4 steps) on 16 vCPUs (Intel Xeon).", "r²SCAN single point (83 atoms, 100 k-points): 20 min on 32 vCPUs (Intel Xeon).", "Together these used 20 vCPU-hours.", "Its runs, timed or not, include those on the perfect crystal, but not any shared ones behind its element's energy.", "Besides those, the learned potential PET-OMat, relaxations with an atom of another element moved into the empty site: 10 min on 16 vCPUs (Intel Xeon), for 64 vacancies at once."]}}